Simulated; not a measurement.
{"formula": "Sr2MgReO6", "space_group": "C2/m", "property": "surface energy and work function", "of": {"face": "(0 0 1)", "terminations": ["Mg, with O at 1.00 Å beneath it as cut", "O, with Sr at 0.15 Å beneath it as cut"]}, "method": {"name": "r²SCAN on a slab", "program": "dft", "known_error": "In our r²SCAN tests on four faces of Fe and Ni, work functions were 0.25 to 1.0 eV too low, and Fe's mean surface energy matched measurement; other magnets' are untested."}, "notes": ["The slab was started in the crystal's magnetic order, and no other was tried at the face.", "The surface stress is rough: in our test on one face of a metal, it went from 0.8 to 1.9 N/m with the mesh and the thickness.", "The moments are sizes, for each element's outermost atoms, however deep those lie. Each is within a sphere whose radius is about 0.4 of its atom's shortest bond, so a change in that bond at the face changes the value by that alone.", "The cut breaks 22.4 Sr–O (2.58 to 2.91 Å) and 11.2 Mg–O (2.05 Å) bonds per nm², for the two new faces together.", "The slab's two sides differ, so its energy and stress are their means, and any pair of numbers is in the order of the terminations.", "The slab is bare and stoichiometric. A learned potential (PET-OMat) chose its cut and starting positions, from which r²SCAN relaxed it, with its middle held. A reconstruction may have been missed, and no other thickness was tried.", "The values leave out spin–orbit coupling.", "The remaining notes are on the crystal's structure and ground state.", "Without a U, r²SCAN can turn an insulating oxide or halide with moments into a metal.", "The magnetic orders were compared without spin–orbit coupling, which is strong on Re, and can change which is lowest.", "r²SCAN can give a metal moments that are too large, or that the real one lacks, and can choose the wrong order."], "values": {"mean_surface_energy_J_per_m2": 1.38, "work_function_eV": [2.67, 2.91], "mean_tensile_surface_stress_averaged_over_directions_N_per_m": -0.2, "outer_atoms_move_out_from_slab_middle_A": [{"Mg": -0.24}, {"O": 0.01}], "moment_within_spheres_of_topmost_atoms_μB": [{"Re": 0.72}, {"Re": 0.02}], "their_moment_within_spheres_in_the_crystal_μB": [{"Re": 0.47}, {"Re": 0.47}]}, "structure": {"cell": {"a": 9.651, "b": 5.559, "c": 5.601, "beta": 125.41}, "sites": [["Sr", "4i", 0.2499, 0, 0.749], ["Mg", "2a", 0, 0, 0], ["Re", "2d", 0, 0.5, 0.5], ["O", "4i", 0.2586, 0, 0.2182], ["O", "8j", 0.0206, 0.2582, 0.2795]], "relaxed_in": "r²SCAN", "starting_structure": "a measured one from the Crystallography Open Database", "slab": {"atoms": 120, "thickness_A": 13.7, "surface_cell": {"a": 5.56, "b": 19.3, "gamma": 90.0}}}, "ground_state": {"method": "r²SCAN", "program": "dft", "energy_above_hull_meV_per_atom": 0, "magnetic_order": "ferromagnetic"}, "notes_on_the_results": {"notes": ["Another cut of this face gives 1.38 J/m².", "The remaining notes are on the crystal's structure and ground state.", "The crystal's relaxation began in space group I4/mmm with 10 atoms in the primitive cell, and didn't keep that symmetry.", "The ground state's Fermi level lies about 0.5 eV above a gap of about 1.9 eV, with 1 electron between them for every 10 atoms."]}, "run_times": {"this_property": ["The learned potential PET-OMat, first guess at the structure, which DFT may not use (40 atoms): 12 s on 4 vCPUs (Intel Xeon).", "The learned potential PET-OMat, screening and relaxations of candidate slabs, 5 runs: from 11 s (at most 96 atoms) to 11 min (at most 172 atoms, 9 faces) on 16 vCPUs (AMD EPYC), summing to 28 min.", "r²SCAN relaxation in a fixed cell, 5 runs (spin-polarised, cell with vacuum): from 3.1 min (40 atoms, 49 k-points, 6 steps) to 14 min (120 atoms, 14 k-points, 15 steps) on 16 vCPUs, summing to 41 min.", "r²SCAN single point, 9 runs (spin-polarised): from 2.4 min (40 atoms, 400 k-points) to 7.0 min (160 atoms, 20 k-points, cell with vacuum) on 16 vCPUs (AMD EPYC), summing to 38 min.", "Together these used 28 vCPU-hours.", "These runs were for 5 cuts of its faces together."]}}